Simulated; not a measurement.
{"formula": "Zr3Rh2IrAl3", "space_group": "P-62m", "property": "Mössbauer parameters", "of": {"nucleus": "193Ir"}, "method": {"name": "r²SCAN", "program": "dft", "known_error": "These runs use's own PAW data, which differ from the ground state's."}, "notes": ["Spin–orbit coupling is left out, which can move the gradients at and beside Ir. In our tests it moved some heavy elements' by next to nothing, and Bi's in Bi₂Se₃ by over half."], "structure": {"cell": {"a": 7.046, "c": 3.612}, "sites": [["Zr", "3f", 0.4069, 0, 0], ["Rh", "2d", "1/3", "2/3", 0.5], ["Ir", "1a", 0, 0, 0], ["Al", "3g", 0.7463, 0, 0.5]], "relaxed_in": "r²SCAN", "starting_structure": "a calculated one from the Open Quantum Materials Database"}, "values": {"sites": {"Ir": {"isomer_shift_mm_per_s": 1.52, "quadrupole_splitting_mm_per_s": 3.24, "Vzz_1e21_V_per_m2": 21.0, "asymmetry": 0, "Vzz_axis": "along c"}}}, "ground_state": {"method": "r²SCAN", "program": "dft", "energy_above_hull_meV_per_atom": 28, "magnetic_order": "none"}, "notes_on_the_results": {"notes": ["The parameters are for atoms at rest. Velocities are for the γ ray of 73 keV. The splitting has the sign of eQVzz, for the ground level's tabulated quadrupole moment Q of +751 mb (Stone, IAEA, INDC(NDS)-0833, 2021).", "By Löwdin's projections in the DFT code, Ir's d orbitals hold 8.17 electrons, and dxy + dx²−y² − (dxz + dyz)/2 − dz² is −0.07, with z along the axis of Vzz. These counts move charge from anions to cations, so they compare only between sites with like neighbours, and to about 0.03 electron. A positive imbalance makes Vzz more positive, but uneven p orbitals, which aren't counted, often outweigh it.", "The isomer shift is against Ir metal, from the density at the nucleus by a straight line that is fitted to the measured shifts of 7 sites. So few sites make the known error itself unsure, and five of them are complex ions, which we calculated in salts of our own choice."]}, "run_times": {"this_property": ["r²SCAN single point with electric field gradients (9 atoms, 3,312 k-points): 1.9 min on 4 vCPUs (Intel Xeon).", "r²SCAN single point with electric field gradients on a coarser k-mesh as a check (9 atoms, 1,458 k-points): 32 s on 4 vCPUs (Intel Xeon).", "r²SCAN single point (9 atoms, 637 k-points): 17 s on 4 vCPUs (AMD EPYC).", "Together these used 11 vCPU-minutes."]}}